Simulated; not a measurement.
{"formula": "MgPt3Zn2", "space_group": "Cmmm", "property": "optical response and colour of a metal", "method": {"name": "r²SCAN", "program": "dft", "known_error": "In our tests on 21 metals, its reflectance near 633 nm missed the measured one by 4 percentage points in the median, but by 19 to 28 in copper, TiN and AuAl₂, and in an earlier test by 38 in VN."}, "notes": ["The spectrum is that of independent particles, without local fields or spin–orbit coupling. The free electrons' damping isn't calculated, but taken as 0.1 eV. The transitions between bands are smeared by 0.1 eV, and their lifetimes, which would smooth peaks and dips, are left out.", "A reflectance is a flat surface's at normal incidence, and the colour is that of its mirror reflection in daylight. They and ε are means over polarisations. The film is free-standing and has that mean ε, and the sunlight is AM1.5G. The sphere is far smaller than the wavelength, and a value for a range is a mean over photon energy.", "The lowest plasmon is taken as the first energy at which ε₁ rises through zero with an ε₂ under 2, or under 5 if that zero is sharp. The strongest peak of energy loss can lie far higher. Over 8 eV ε₁ often grazes zero, so the plasmon can be many eV wide, and another zero could have counted. Its energy hasn't been tested against measurement."], "values": {"unscreened_plasma_energy_of_free_electrons_eV": 6.92, "least_unscreened_plasma_energy_over_polarisations_eV": 6.3, "polarisation_of_plasmon_and_onset": "along c", "lowest_plasmon_eV": 16.3, "interband_onset_eV": null, "reflectance_percent": {"450 nm": 53, "550 nm": 57, "633 nm": 60, "650 nm": 60}, "permittivity_at_633_nm": {"ε1": -6.4, "ε2": 16}, "interband_ε2": {"0.5 eV": 25, "0.75 eV": 20, "1 eV": 13, "1.25 eV": 14, "1.5 eV": 17, "2 eV": 15, "3 eV": 10, "5 eV": 6.5}, "plasmonic_quality_−ε1/ε2_at_633_nm": 0.41, "colour_CIELAB": {"L*": 81, "a*": 0, "b*": 5, "C*": 5}, "sunlight_absorbed_by_an_opaque_piece_percent": 34, "daylight_through_a_10_nm_film_percent": 30, "width_of_hyperbolic_range_eV": 0.0, "absorption_of_a_small_sphere_in_water_um2_per_um3": {"400 to 700 nm": 20, "700 to 1350 nm": 5.9}, "mean_interband_ε2_from_800_to_2500_nm": 17}, "structure": {"cell": {"a": 4.077, "b": 12.229, "c": 7.007}, "sites": [["Mg", "4i", 0, 0.1639, 0], ["Pt", "4k", 0, 0, 0.2591], ["Pt", "8n", 0, 0.3343, 0.2577], ["Zn", "2b", 0.5, 0, 0], ["Zn", "2c", 0.5, 0, 0.5], ["Zn", "4j", 0, 0.1681, 0.5]], "relaxed_in": "r²SCAN", "starting_structure": "a calculated one from the Alexandria database"}, "ground_state": {"method": "r²SCAN", "program": "dft", "energy_above_hull_meV_per_atom": 2, "magnetic_order": "none"}, "notes_on_the_results": {"notes": ["The free electrons' plasma energy is 6.92 eV (6.4 along a, 6.3 along b and 7.9 along c). The plasmon is given for light polarised along c, where the crystal conducts best. That polarisation's ε₁ first rises through zero at 4.73 eV, but with an ε₂ of 5.1 that is too damped to count as a plasmon. The lowest zero that is sharp, or has little loss, is the plasmon at 16.30 eV.", "Up to 8 eV, the mean ε₂ of the transitions between bands has a local peak of 17 at 1.6 eV. For light polarised along c, the ε₂ of the transitions between bands is already over 1 at 0.3 eV, the lowest energy that is looked at, so no onset is given. A clear window, in which it stays under 1 just above the plasmon, is looked for only where the plasmon lies under 5 eV.", "At 633 nm, by axis, ε is −2.4 + 17i along a, −2.1 + 17i along b and −15 + 14i along c. Depending on the polarisation, it reflects 54% along a, 53% along b and 73% along c, a contrast of 20 points.", "The absorption of a small sphere of it in water has no strong, clear peak between 0.5 and 5 eV, but rises to 61 μm² per μm³ by 5 eV. The sphere's plasmon needs ε₁ near −3.5 and a small ε₂.", "From 7.46 eV to 8 eV, the highest that is looked at, ε₁ is negative for one polarisation and positive for another, and that is the widest of several such stretches. But to count as hyperbolic it has to be larger in size than ε₂ in both, and no such range is 0.05 eV wide. Within that stretch it comes nearest at 7.99 eV, where ε is −0.21 + 3.7i along a, −0.22 + 3.7i along b and 0.19 + 3.7i along c."]}, "run_times": {"this_property": ["r²SCAN single point with independent-particle optics (12 atoms, 324 k-points, 175 bands, k·p interpolation between the k-points): 5.0 min on 4 vCPUs (Intel Xeon)."]}}